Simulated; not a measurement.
{"formula": "Ba2AmTiO6", "space_group": "Fm-3m", "property": "altermagnetism and spin splitting", "method": {"name": "r²SCAN", "program": "dft", "known_error": "Its classing of a given order agreed with a second analysis for all 137 antiferromagnets in our tests, so it is as sure as the calculated order and structure."}, "notes": ["These values belong to the calculated collinear order, which may well not be the real one, and another order would have others.", "In the calculated order, spins are opposed in half of the Am–Am pairs at 5.92 Å and in all at 8.38 Å. The real crystal's pattern can be another.", "The values leave out spin–orbit coupling.", "The remaining notes are on the crystal's structure and ground state.", "Nearly all the compounds of Am from which the hull is built are copies of like elements' compounds, so a missing competing phase is likelier than usual.", "A partly filled 5f shell has several states in r²SCAN, and a calculation can end in one that is up to 0.1 eV per atom above the lowest, with another gap and another ranking of the magnetic orders. In our tests against measurement, r²SCAN bound trivalent americium too weakly, by about 0.8 eV for each Am atom, and tetravalent by 0.4. So it can make americium divalent where it really isn't.", "The moments on americium are the spins alone, without the orbital moment, which opposes the spin and is usually as large or larger. The real moments on americium, and their order, may be quite different, or they may vanish.", "r²SCAN puts the filled 5f levels of americium too high and the empty ones too low, so the real gap may be much wider than r²SCAN's, as it was by 1.5 to 2 eV in our tests of three dioxides.", "r²SCAN can choose the wrong magnetic order, or give one to a crystal that really has none."], "caution": "The crystal's structure or ground state is in some doubt; see the notes after the results.", "values": {"is_altermagnet": false, "largest_spin_moment_within_a_sphere_μB": 4.52}, "structure": {"cell": {"a": 8.375}, "sites": [["Ba", "8c", 0.25, 0.25, 0.25], ["Am", "4a", 0, 0, 0], ["Ti", "4b", 0.5, 0.5, 0.5], ["O", "24e", 0.2638, 0, 0]], "relaxed_in": "r²SCAN", "starting_structure": "a guess, made by putting other elements into another crystal's structure, with its cell estimated from like compounds, by learned potentials and a fit to DFT's volumes"}, "ground_state": {"method": "r²SCAN", "program": "dft", "energy_above_hull_meV_per_atom": 25, "magnetic_order": "antiferromagnetic"}, "notes_on_the_results": {"notes": ["It isn't an altermagnet, since a translation takes one spin's atoms to the other's, which makes the two spins' bands the same at every k-point. None of the orders that were searched is one.", "The remaining notes are on the crystal's structure and ground state.", "A distortion to a lower symmetry strains the crystal by up to 1.4% and shifts atoms by up to 0.04 Å, which is averaged out in the structure that is given."]}}